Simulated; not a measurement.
{"formula": "ScTi2Pd9", "space_group": "P4/mmm", "property": "orbital make-up of the electronic states", "method": {"name": "r²SCAN, with Löwdin's projections of the states", "program": "our DFT code", "known_error": "In our tests on 61 crystals, our DFT code and VASP agreed within 0.05 eV on a centre and 1 point on a share nine times in ten, but another choice of orbitals often changes a share by 10 to 60% of itself, and typically moves a centre by 0.1 eV, or by 0.3 for an early metal's d and 0.7 for a metal's p."}, "notes": ["Our DFT code projects the states on free atoms' orbitals, made orthogonal by Löwdin's method, and our own script averages over energy, so counts and shares are approximate.", "A shell's centre is the mean energy of the middle 80% of its filled states, over all its element's atoms, and its marks are the means around their 10% and 90% points. Its count includes its share of the bonds, so a formally empty shell has one too.", "Energies are from the Fermi level, and states are counted down to −12 eV, or −17 for Sc 3d and Ti 3d. A shell may have gaps between its marks, so its centre is a mean and needn't be a level. Weight in a distant band can pull a mark far out, and the centre too.", "Densities of states are of both spins, and are converged to about 5%, except beside narrow peaks and in dips. Those at the Fermi level are averaged over about 0.1 eV, so beside a steep edge they take in its tail.", "The rest of the states lies in shells that aren't named, such as most elements' outer s, or in no orbital, as between the atoms. Most metals' empty p shells aren't projected on, so their neighbours' counts and shares take in part of that weight.", "The d shell of Sc is wide enough to take in part of the neighbours' states, so its weight in the filled states and at the Fermi level can be too high."], "values": {"filled_shells": {"Sc 3d": {"electrons_per_atom": 1.7, "centre_eV": -2.67, "lower_mark_eV": -4.8, "upper_mark_eV": -0.5}, "Ti 3d": {"electrons_per_atom": 2.6, "centre_eV": -2.56, "lower_mark_eV": -4.9, "upper_mark_eV": -0.5}, "Pd 4d": {"electrons_per_atom": 9.3, "centre_eV": -3.09, "lower_mark_eV": -4.9, "upper_mark_eV": -1.1}}, "states_at_the_fermi_level_per_eV_per_atom": 0.16, "mean_states_per_eV_per_atom_in_ranges_from_the_fermi_level": {"−1.5 to 0 eV": 0.88, "−0.3 to 0 eV": 0.43, "0 to 0.3 eV": 0.11, "0 to 1.5 eV": 0.79}, "shares_at_the_fermi_level_percent": {"Ti 3d": 31, "Pd 4d": 27, "Sc 3d": 7, "the rest": 36}, "states_at_the_fermi_level_per_eV_per_atom_of_its_element": {"Sc 3d": 0.13, "Ti 3d": 0.3, "Pd 4d": 0.057}}, "structure": {"cell": {"a": 3.918, "c": 11.765}, "sites": [["Sc", "1a", 0, 0, 0], ["Ti", "2g", 0, 0, 0.3327], ["Pd", "1c", 0.5, 0.5, 0], ["Pd", "2e", 0, 0.5, 0.5], ["Pd", "2h", 0.5, 0.5, 0.3367], ["Pd", "4i", 0, 0.5, 0.1738]], "relaxed_in": "r²SCAN", "starting_structure": "a calculated one from the Alexandria database"}, "ground_state": {"method": "r²SCAN", "program": "our DFT code", "energy_above_hull_meV_per_atom": 0, "magnetic_order": "none"}, "notes_on_the_results": {"notes": ["Within 1.5 eV of the Fermi level the density of states, per eV and atom and averaged over about 0.1 eV, is highest (2.03) at +1.05 eV. Within 1.5 eV of the Fermi level it is lowest (0.077) at +0.45 eV."]}, "run_times": {"this_property": ["Our DFT code, r²SCAN single point with density of states (12 atoms, 243 k-points, 1,734-point k-mesh for the density of states): 21 s on 16 vCPUs (AMD EPYC)."]}}